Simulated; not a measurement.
{"formula": "KY(TeO3)2", "space_group": "Pnma", "property": "an insulator's gap by GW with its levels iterated, and r²SCAN's screening held", "method": {"name": "evGW₀, starting from the crystal as relaxed in r²SCAN", "program": "VASP 6.6.1; our DFT code", "as_run": ["evGW₀, by VASP on top of our DFT code's G₀W₀, on the structure that r²SCAN relaxed in our DFT code, without spin–orbit coupling or phonons. The levels in G are iterated, while the orbitals and the screening stay r²SCAN's."], "by_quantity": ["band gap, least direct gap: evGW₀"], "in_general": "The quasiparticle levels are put back into the Green's function until they reproduce themselves, while the orbitals and the screening stay r²SCAN's. That suits s and p semiconductors, and fails where r²SCAN's bands are poor. Spin–orbit coupling and phonons are left out. On nine simple solids it missed measured gaps, with phonons' effect removed, by 0.1 eV on average and 0.4 at worst. Our DFT code calculates the first step and VASP the further cycles. Our own scripts extrapolate the first step in plane waves and k-points, add the cycles' change, and interpolate onto denser bands."}, "notes": ["evGW₀, by VASP on top of our DFT code's G₀W₀, on the structure that r²SCAN relaxed in our DFT code, without spin–orbit coupling or phonons. The levels in G are iterated, while the orbitals and the screening stay r²SCAN's."], "structure": {"cell": {"a": 13.617, "b": 6.013, "c": 8.601}, "sites": [["K", "4c", 0.1277, 0.25, 0.002], ["Y", "4c", 0.4086, 0.25, 0.7882], ["Te", "4c", 0.1975, 0.25, 0.5055], ["Te", "4c", 0.4205, 0.25, 0.2205], ["O", "4c", 0.3318, 0.25, 0.5534], ["O", "4c", 0.4791, 0.25, 0.0242], ["O", "8d", 0.0099, 0.5135, 0.8065], ["O", "8d", 0.2012, 0.0106, 0.368]], "relaxed_in": "r²SCAN", "starting_structure": "a measured one from the Crystallography Open Database"}, "values": {"band_gap_by_evGW₀_in_eV": 5.55, "least_direct_gap_by_evGW₀_in_eV": 5.55}, "notes_on_the_results": {"notes": ["Band gap by evGW₀: 5.55 eV, direct, at Γ.", "Between the two edge states r²SCAN gives a gap of 3.45 eV, one step of GW from it gives 5.30 and evGW₀ gives 5.55.", "One step keeps only the share Z of the correction, 0.78 at the top and 0.82 at the bottom, and iterating the levels restores part of the rest.", "Convergence: the first step is our DFT code's, extrapolated in its k-mesh and basis, with a remainder that is fitted to higher cutoffs in small cells. What the cycles add to it is VASP's, on 2 k-points with the screening cut off at 100 eV. The numerical error is about ±0.11 eV, its largest part from the first step's extrapolations.", "Spin–orbit coupling changes r²SCAN's gap by under 0.02 eV, which isn't included."], "on_the_method": {"caveats": ["The numerical error is about ±0.11 eV, its largest part from the first step's extrapolations."], "uncertainty_of_the_calculation": {"band gap": "0.11 eV"}}}, "run_times": {"this_calculation": ["Our DFT code, G₀W₀@r²SCAN quasiparticle energies with their ground state, 2 runs (40 atoms): 32 s (4 k-points, 1,775 bands, 100 eV screening cutoff) and 83 s (2 k-points, 1,897 bands, 105 eV screening cutoff) on 16 vCPUs (AMD EPYC).", "Our DFT code, G₀W₀@r²SCAN quasiparticle energies with their ground state, 3 runs (40 atoms): from 41 s (8 k-points, 1,775 bands, 100 eV screening cutoff) to 4.8 min (2 k-points, 6,880 bands, 260 eV screening cutoff) on 60 vCPUs (AMD EPYC), summing to 6.5 min.", "Our DFT code, G₀W₀@r²SCAN quasiparticle energies with their ground state (40 atoms, 2 k-points, 1,775 bands, 100 eV screening cutoff): 84 s on 4 vCPUs (AMD EPYC).", "Our DFT code, r²SCAN single point with band energies (40 atoms, 18 k-points, bands at 2 k-points): 25 s on 4 vCPUs (AMD EPYC).", "Our DFT code, r²SCAN+SOC single point with band energies (40 atoms, 18 k-points, with a search for the band edges over many further k-points): 50 s on 16 vCPUs (AMD EPYC)."]}}